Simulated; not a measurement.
{"material": "amorphous SiO₂/largely crystalline HfO₂ with an oxide layer of 75% Sn and 25% C", "family": "dipole layers between amorphous silica and largely crystalline hafnia", "design": {"dopant": "C", "codopant": "Sn", "share": 75}, "added_cations_1e14_per_cm2": {"C": 1.81, "Sn": 5.44}, "method": "Learned potentials made this structure. NEP89 quenched the two films, and PET-MAD relaxed them, and then, with every mass set to 25 u, melted the middle of the stack at 5000 K, held it at 3200 K for 4.5 ps, cooled it to 1400 K in 9 ps and then to 100 K, and relaxed it. r²SCAN at 500 eV (PAW, Γ point, dipole correction) then relaxed it for up to 12 steps, towards 0.12 eV/Å. Atoms tagged 0 stayed where the potentials put them, and those tagged 2 moved as one body. The undoped stacks' and crystalline oxides' values were calculated beforehand in the DFT code, with the same PAW files. A threshold shift is the vacuum step of a blank, which is the same stack with a layer of HfO₂, less this stack's. In trials with C alone, no chain of bonds joined the silica to the hafnia in 12 of 16 cells. The shift of such a cell is that of two separate faces with the oxide between them, and not of a bonded gate stack. About half of the carbon was free CO₂.", "check_against_measurements": "This method missed its check: for six elements, differences between mean shifts were 0.32 V off, where 0.25 was allowed and predicting no change gives 0.44. That supports a large change's direction, and not its size. The other quantities are unchecked. No measured shift was compared for C. No measured shift was compared for Sn.", "limits": "There is no silicon channel, gate metal or fixed charge, and the layer was put at the interface by hand. The potentials have no explicit long-range electrostatics. PET-MAD's energies favour large dipoles more than r²SCAN's do, so it probably exaggerates differences between layers. The slab's free faces can set its gap. The melt's height is fixed by an assumed volume for each oxide, which the added thickness mostly repeats.", "note": "This is one small glass. Its step scatters from glass to glass by 0.6 to 1.2 V, depending on the layer, so only the mean of many is a prediction. A state's shares are as the DFT code divides it among the atoms, and another division would give other shares.", "zero_of_the_shifts": "The blank only adds HfO₂ to HfO₂, which should shift nothing, yet its vacuum step lies 0.26 ± 0.05 V from that of the stack with no layer, for an unknown cause. So the zero of these shifts is unsure by about that much, and those from the blank were mostly more negative than the measured ones. This layer's mean shift is negative from the blank and positive from the stack with no layer, so the calculation doesn't show which way it moves a threshold.", "threshold_shift_of_all_cells_V": {"mean": -0.036, "standard_error": 0.083, "cells": 109, "mean_from_the_stack_with_no_layer": 0.243}, "r2SCAN": {"vacuum_step_hafnia_less_silica_eV": -1.68, "slab_gap_eV": 3.321, "highest_filled_state_shares": {"O": 0.97, "Si": 0.01, "Hf": 0.01, "Sn": 0.02, "C": 0.0}, "lowest_empty_state_shares": {"O": 0.57, "Si": 0.04, "Hf": 0.05, "Sn": 0.32, "C": 0.01}, "threshold_shift_V": 0.121, "largest_force_left_eV_per_angstrom": 0.192, "dopants": {"C": {"effective_coordination_number": 1.99, "oxygen_bond_angstrom": 1.161, "share_of_its_oxygens_on_Si": 0.0, "share_of_its_oxygens_on_Hf": 0.25}, "Sn": {"effective_coordination_number": 5.24, "oxygen_bond_angstrom": 2.05, "share_of_its_oxygens_on_Si": 0.38, "share_of_its_oxygens_on_Hf": 0.58}}, "Si_O_Si_bridges": 43, "oxygens_on_one_Si": 10, "O_O_bonds": 0}, "structure_from_the_learned_potentials": {"cell_angstrom": [10.5, 10.5, 30.0], "elements": "O O Si O O O O Si Si O O Si O O O Si O O Si Si Si O O Si O O O Si O O Si Si O O O O O Si Si O O O Si Si O O Si O O Si O O O O O O O O O Si O Si Si O O O O Si Si O O Si O Hf O Hf O Hf Hf O O Hf Hf O O O O Hf O O O O O O O Hf O Hf O Hf O Hf O O Hf O O Hf O O O Hf O Hf O O O O O Hf O O O Hf O O O O Hf Hf O Hf Hf Hf O O O Hf O O O O O Hf O O O Sn Sn O O O C O O O O C O O O O O O Sn Sn Sn Sn", "tags": "011101000101001110010010000011001100010010101110111010100001101011110111112211121121222211222112111112122111222222221111121112121221121222211222111111111111111111111111", "positions_angstrom": [[2.293, 9.936, 7.449], [0.983, 0.469, 12.178], [5.25, 5.575, 13.536], [2.715, 7.536, 10.913], [10.026, 10.475, 7.655], [7.245, 0.33, 10.542], [7.614, 9.796, 6.346], [3.198, 8.731, 6.855], [0.568, 2.601, 8.922], [3.274, 1.294, 12.884], [9.346, 1.275, 5.558], [1.694, 1.357, 13.345], [1.461, 1.271, 8.93], [9.196, 4.045, 5.689], [5.755, 1.834, 12.595], [6.569, 6.998, 9.809], [5.208, 7.763, 10.227], [6.15, 9.936, 8.501], [1.002, 10.329, 8.349], [7.476, 4.678, 11.762], [3.392, 6.002, 7.731], [3.493, 7.612, 8.008], [7.146, 9.402, 12.612], [0.441, 7.893, 6.055], [5.853, 1.203, 6.54], [0.282, 7.858, 7.696], [1.754, 5.787, 7.798], [6.083, 5.442, 6.997], [7.108, 5.98, 10.924], [4.642, 0.426, 10.616], [0.398, 6.431, 8.507], [9.341, 2.633, 6.478], [7.336, 3.336, 10.839], [3.92, 2.846, 10.785], [2.081, 8.043, 5.783], [0.166, 2.857, 7.38], [4.703, 9.292, 6.373], [3.113, 3.999, 9.956], [6.062, 10.117, 6.885], [10.09, 9.16, 5.474], [2.789, 5.033, 11.125], [6.029, 2.026, 9.0], [4.196, 7.629, 11.472], [9.2, 10.286, 6.249], [0.91, 9.534, 9.779], [1.636, 3.667, 9.423], [0.428, 9.727, 11.323], [9.614, 5.577, 7.911], [0.657, 8.342, 12.102], [4.388, 1.589, 11.756], [9.844, 2.563, 10.018], [6.267, 6.156, 8.44], [4.325, 8.772, 12.607], [4.55, 5.86, 6.53], [10.102, 9.949, 17.1], [10.116, 6.56, 5.543], [7.469, 5.895, 6.224], [5.995, 3.833, 7.001], [8.076, 2.392, 7.458], [5.936, 0.56, 9.652], [1.348, 0.953, 14.848], [9.087, 5.544, 6.334], [8.87, 2.863, 11.287], [3.85, 4.76, 8.701], [9.341, 9.812, 11.296], [1.204, 6.085, 12.831], [7.675, 8.205, 10.019], [1.28, 6.998, 11.471], [6.465, 2.39, 7.483], [5.679, 10.373, 14.768], [0.45, 6.518, 10.113], [7.844, 9.436, 11.066], [6.508, 4.623, 20.837], [8.228, 0.808, 20.419], [4.748, 0.531, 22.517], [8.24, 1.793, 24.096], [4.659, 7.51, 18.867], [1.181, 6.026, 20.355], [3.052, 3.418, 19.214], [6.486, 2.944, 24.525], [1.262, 7.505, 18.794], [5.108, 0.147, 16.848], [9.986, 4.379, 22.994], [1.62, 2.028, 18.579], [4.747, 5.781, 22.511], [9.993, 0.503, 24.47], [1.236, 0.537, 22.512], [4.742, 7.041, 24.093], [8.177, 10.127, 18.757], [6.233, 9.04, 17.048], [9.996, 8.194, 24.523], [8.243, 8.509, 22.71], [4.745, 8.508, 22.704], [6.528, 9.898, 20.78], [10.106, 1.942, 20.424], [4.741, 1.793, 24.096], [6.474, 1.954, 20.706], [4.751, 6.075, 20.377], [3.004, 4.169, 16.813], [6.475, 3.377, 19.235], [4.724, 2.21, 18.851], [1.238, 1.794, 24.095], [10.011, 7.189, 20.561], [1.237, 3.261, 22.703], [1.239, 7.044, 24.09], [3.028, 9.898, 20.872], [8.76, 1.743, 12.432], [9.969, 3.356, 18.973], [6.496, 0.503, 24.468], [4.74, 3.255, 22.701], [2.989, 5.751, 24.455], [9.993, 9.631, 22.996], [8.236, 5.787, 22.513], [2.988, 4.374, 22.991], [8.237, 3.26, 22.705], [1.231, 5.784, 22.51], [4.003, 4.654, 14.07], [2.992, 4.646, 20.837], [6.519, 7.133, 20.523], [10.036, 8.727, 19.04], [2.947, 7.159, 20.679], [2.99, 8.191, 24.521], [3.005, 1.978, 20.714], [4.758, 0.828, 20.428], [9.97, 4.64, 20.813], [6.491, 5.752, 24.469], [8.312, 7.577, 18.787], [6.49, 8.193, 24.526], [2.978, 8.608, 19.268], [6.496, 9.627, 22.999], [8.248, 0.536, 22.514], [1.328, 0.834, 20.391], [8.298, 6.063, 20.319], [6.489, 4.378, 22.996], [1.214, 4.576, 18.9], [9.988, 2.945, 24.523], [2.99, 0.502, 24.463], [8.242, 7.041, 24.097], [2.989, 2.943, 24.521], [4.712, 10.034, 18.881], [9.956, 9.901, 20.759], [1.242, 8.511, 22.699], [9.986, 5.753, 24.465], [2.993, 9.627, 22.996], [3.028, 6.44, 16.344], [1.291, 2.945, 13.147], [8.263, 4.652, 18.825], [1.201, 0.745, 16.865], [5.756, 8.628, 13.941], [8.428, 0.634, 14.988], [10.042, 2.126, 17.164], [3.099, 0.096, 16.793], [9.118, 7.225, 15.146], [4.701, 6.278, 12.209], [1.366, 9.987, 18.917], [6.552, 1.501, 17.001], [9.077, 4.374, 12.029], [3.027, 5.312, 16.574], [6.582, 4.73, 13.139], [4.773, 4.688, 18.898], [8.164, 2.205, 18.899], [5.662, 6.779, 14.579], [9.82, 6.711, 15.906], [8.403, 7.738, 14.386], [2.357, 4.525, 12.948], [6.5, 8.599, 19.009], [7.267, 0.935, 13.479], [8.466, 0.806, 16.975]]}, "structure_after_r2SCAN": {"cell_angstrom": [10.5, 10.5, 30.0], "elements": "O O Si O O O O Si Si O O Si O O O Si O O Si Si Si O O Si O O O Si O O Si Si O O O O O Si Si O O O Si Si O O Si O O Si O O O O O O O O O Si O Si Si O O O O Si Si O O Si O Hf O Hf O Hf Hf O O Hf Hf O O O O Hf O O O O O O O Hf O Hf O Hf O Hf O O Hf O O Hf O O O Hf O Hf O O O O O Hf O O O Hf O O O O Hf Hf O Hf Hf Hf O O O Hf O O O O O Hf O O O Sn Sn O O O C O O O O C O O O O O O Sn Sn Sn Sn", "tags": "011101000101001110010010000011001100010010101110111010100001101011110111112211121121222211222112111112122111222222221111121112121221121222211222111111111111111111111111", "positions_angstrom": [[2.293, 9.936, 7.449], [0.973, 0.568, 11.806], [5.28, 5.472, 13.448], [2.757, 7.674, 11.095], [10.026, 10.475, 7.655], [7.027, 0.194, 10.708], [7.614, 9.796, 6.346], [3.198, 8.731, 6.855], [0.568, 2.601, 8.922], [3.26, 1.266, 12.769], [9.346, 1.275, 5.558], [1.666, 1.309, 13.066], [1.461, 1.271, 8.93], [9.196, 4.045, 5.689], [5.741, 1.916, 12.378], [6.565, 6.998, 9.795], [5.236, 7.785, 10.277], [6.15, 9.936, 8.501], [1.002, 10.329, 8.349], [7.505, 4.686, 11.702], [3.392, 6.002, 7.731], [3.493, 7.612, 8.008], [7.326, 9.107, 12.566], [0.441, 7.893, 6.055], [5.853, 1.203, 6.54], [0.282, 7.858, 7.696], [1.754, 5.787, 7.798], [6.083, 5.442, 6.997], [7.145, 6.026, 10.931], [4.49, 0.483, 10.483], [0.398, 6.431, 8.507], [9.341, 2.633, 6.478], [7.39, 3.392, 10.712], [3.836, 2.948, 10.794], [2.081, 8.043, 5.783], [0.166, 2.857, 7.38], [4.703, 9.292, 6.373], [3.052, 4.066, 9.93], [6.062, 10.117, 6.885], [10.09, 9.16, 5.474], [2.664, 5.145, 11.043], [6.029, 2.026, 9.0], [4.278, 7.631, 11.58], [9.2, 10.286, 6.249], [0.968, 9.437, 9.694], [1.598, 3.697, 9.396], [0.381, 9.719, 11.172], [9.614, 5.577, 7.911], [0.53, 8.374, 12.04], [4.341, 1.636, 11.646], [9.843, 2.555, 9.977], [6.267, 6.156, 8.44], [4.548, 8.654, 12.787], [4.55, 5.86, 6.53], [10.272, 9.703, 16.646], [10.116, 6.56, 5.543], [7.469, 5.895, 6.224], [5.995, 3.833, 7.001], [8.076, 2.392, 7.458], [5.866, 0.55, 9.641], [1.223, 0.57, 14.398], [9.087, 5.544, 6.334], [8.886, 2.896, 11.223], [3.85, 4.76, 8.701], [9.308, 9.906, 10.992], [1.225, 6.14, 12.861], [7.707, 8.172, 9.862], [1.302, 7.051, 11.484], [6.465, 2.39, 7.483], [5.717, 10.544, 14.362], [0.497, 6.554, 10.108], [7.85, 9.309, 11.0], [6.798, 4.226, 20.1], [8.474, 0.367, 19.739], [5.04, 0.105, 21.807], [8.532, 1.366, 23.386], [4.976, 7.089, 18.106], [1.467, 5.647, 19.675], [3.314, 3.003, 18.572], [6.778, 2.518, 23.815], [1.548, 7.145, 18.133], [5.259, 0.281, 16.372], [10.278, 3.952, 22.284], [1.721, 1.729, 18.058], [5.039, 5.354, 21.802], [10.285, 0.076, 23.76], [1.528, 0.11, 21.803], [5.034, 6.614, 23.383], [8.101, 9.833, 17.997], [6.281, 8.876, 16.159], [10.287, 7.767, 23.813], [8.535, 8.082, 22.0], [5.036, 8.081, 21.995], [6.772, 9.482, 20.127], [10.392, 1.507, 19.862], [5.032, 1.367, 23.386], [6.719, 1.548, 19.885], [5.092, 5.623, 19.658], [3.226, 3.515, 16.24], [6.785, 2.917, 18.365], [4.895, 1.709, 18.076], [1.529, 1.367, 23.385], [10.25, 6.75, 19.802], [1.528, 2.834, 21.993], [1.531, 6.618, 23.38], [3.323, 9.452, 20.173], [8.753, 1.764, 12.344], [10.316, 2.949, 18.4], [6.788, 0.076, 23.758], [5.031, 2.828, 21.991], [3.281, 5.325, 23.745], [10.284, 9.204, 22.287], [8.527, 5.36, 21.803], [3.28, 3.948, 22.281], [8.529, 2.833, 21.995], [1.523, 5.358, 21.8], [4.02, 4.501, 13.892], [3.305, 4.226, 20.157], [6.81, 6.753, 19.746], [10.334, 8.282, 18.273], [3.276, 6.719, 19.95], [3.282, 7.764, 23.811], [3.292, 1.537, 20.037], [5.035, 0.391, 19.755], [10.263, 4.228, 20.12], [6.782, 5.325, 23.759], [8.563, 7.245, 17.994], [6.782, 7.766, 23.817], [3.294, 8.172, 18.576], [6.787, 9.2, 22.289], [8.54, 0.109, 21.804], [1.599, 0.401, 19.72], [8.532, 5.638, 19.588], [6.78, 3.951, 22.286], [1.542, 4.24, 18.231], [10.279, 2.518, 23.813], [3.282, 0.075, 23.754], [8.533, 6.614, 23.387], [3.281, 2.516, 23.811], [5.004, 9.623, 18.159], [10.218, 9.467, 19.951], [1.534, 8.084, 21.989], [10.278, 5.326, 23.755], [3.285, 9.2, 22.286], [3.024, 5.823, 16.058], [1.292, 2.919, 13.113], [8.534, 4.243, 18.106], [1.371, 0.475, 16.35], [6.006, 8.533, 14.135], [8.428, 0.172, 14.536], [10.296, 1.894, 16.495], [3.338, 0.261, 16.148], [9.573, 6.804, 14.95], [4.7, 6.165, 12.125], [1.775, 9.633, 18.144], [6.846, 1.636, 16.534], [9.107, 4.382, 11.985], [3.15, 4.683, 16.115], [6.605, 4.622, 13.052], [5.052, 4.22, 18.19], [8.572, 1.798, 18.301], [5.714, 6.601, 14.525], [10.405, 6.399, 15.654], [8.721, 7.216, 14.278], [2.325, 4.529, 12.849], [6.736, 8.233, 18.19], [7.209, 0.814, 13.123], [8.687, 0.63, 16.395]]}, "run_times": ["melt and quench of 2 cells with the learned potential PET-MAD, 64 runs (168 atoms): 2,251 to 5,944 s each on 4 vCPUs (AMD EPYC, Intel Xeon).", "r²SCAN relaxation, 119 runs (168 atoms): 182 to 920 s each on 16 vCPUs (AMD EPYC, Intel Xeon).", "HSE06 single point, 4 runs (168 atoms): 528 to 928 s each on 16 vCPUs (AMD EPYC, Intel Xeon)."]}